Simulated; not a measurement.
{"formula": "Bi4Ge3O12", "space_group": "I-43d", "property": "point defect", "of": {"defect": "Al on Ge's site"}, "method": {"name": "r²SCAN supercell at one k-point, searched from several starting structures in PBEsol, relaxed in VASP, given its energies by single points in our DFT code, corrected for its size, and set against HSE06's band edges", "program": "VASP 6.6.1 for the supercells' structures, with our DFT code for their energies, our DFT code for the band edges and the permittivity, and pydefect 0.10.1 for the correction", "known_error": "Twenty-four acceptors' levels were 0.26 eV from measured ones on average, and mostly too deep, and localised holes were up to 0.8 eV too deep; formation energies were 0.5 eV off for Schottky and Frenkel pairs, nearly all in halides, and a like calculation of neutral oxygen vacancies was 0.8 eV off. All those tests but the oxygen vacancies' had VASP's energies for the supercells, and not our DFT code's. The cells weren't relaxed again in our DFT code, which would usually change the energies only slightly. A capture's relaxation and emission peak are more sensitive to that."}, "notes": ["Charges from +3 to −1 were calculated, in a supercell of 76 atoms whose images lie 10.5 Å apart. There, at one k-point, VASP relaxed 14 defect structures with PBEsol, and then, with r²SCAN, the best at each charge that the defect held. A relaxation stops, often at its first step in the second functional, once it is predicted to gain under 4 meV more in the first or 8 meV in the second, and that gain is counted. One that runs out of steps may have up to 50 meV left. The size correction (after Kumagai and Oba) uses a static permittivity of 15.5.", "Only the nearest neighbours are listed, so longer bonds may be left out. In such a compound of Bi, HSE06's gap may be too wide as well as too narrow, and the levels' depths err with it. The edges' error also passes into the formation energies of charged states, and of those with a shallow or localised carrier.", "The remaining notes are on the crystal's structure and ground state.", "With spin–orbit coupling a gap in r²SCAN is usually too narrow, so it needn't be nearer the real one than the gap without."], "caution": "Some of these results are doubtful; see the notes after them.", "structure": {"cell": {"a": 10.543}, "sites": [["Bi", "16c", 0.0865, 0.0865, 0.0865], ["Ge", "12a", 0.375, 0, 0.25], ["O", "48e", 0.0383, 0.1238, 0.6804]], "relaxed_in": "r²SCAN", "starting_structure": "a measured one from the Crystallography Open Database"}, "values": {"host_band_gap_eV": 4.96, "stable_charges": [0, -1], "further_charges_may_be_stable": true, "transition_levels": [{"charges": "0/-1", "above_valence_band_eV": 0.76, "below_conduction_band_eV": 4.2, "kind": "hole localised at the defect"}], "formation_energy_with_fermi_level_at_valence_band_top_eV": {"+1": null, "0": 1.74, "-1": 2.5}, "formation_energy_with_fermi_level_in_mid_gap_eV": 0.02, "growth_for_these_energies": {"favours_the_defect": "most", "chemical_potentials_from_elements_at_0_K_eV": {"Al": -6.7, "Ge": -3.59}, "in_equilibrium_with": ["O₂ gas at 1000 K and 1 bar", "solid Bi₂Al₄O₉ from the Materials Project", "solid Bi₁₂GeO₂₀ from the Materials Project"]}, "unpaired_electrons": {"0": 1, "-1": 0}, "capture_of_a_carrier": {"charge_before": 0, "captures": "electron", "zero_phonon_line_eV": 4.2, "relaxation_energy_eV": 1.07, "mean_phonon_energy_meV": 49, "huang_rhys_factor": 22.1, "classical_barrier_to_nonradiative_capture_eV": 2.28, "emission_peak_if_radiative_eV": 3.13, "emission_width_at_300_K_eV": 0.63}}, "ground_state": {"method": "r²SCAN", "program": "our DFT code", "energy_above_hull_meV_per_atom": 0, "magnetic_order": "none"}, "notes_on_the_results": {"notes": ["Aligned by the mean electrostatic potential, HSE06's valence-band top lies 0.51 eV below r²SCAN's, and its conduction-band bottom 0.27 eV above r²SCAN's, whose gap is 4.17 eV with the supercell's settings. These values leave out spin–orbit coupling, which narrows the ground state's gap by 0.47 eV. Unless it is said below, a deep level stays put while those edges move, so its depth changes by that edge's shift.", "The formation energies and levels are from single points in our DFT code with r²SCAN, at the same k-point, on the structures that VASP relaxed: the perfect cell's and the defect's at charges of +3, +2, +1, 0 and −1, and also as the trapped hole distorts it. The elements' energies are our DFT code's too, as the chemical potentials are. The structures, the spins, the orbitals that decide which states count and the relaxation that follows a capture are VASP's. So are r²SCAN's own gap and band edges above, and the energy by which the perfect crystal traps a carrier, which therefore compares only roughly with the energies here.", "At the level (0/−1) the hole is localised on a single O (one with 1 Al and 2 Bi neighbours). Its energy is taken from the orbital that it empties, in the distorted cell with that orbital filled, since r²SCAN would spread it out, and moves with the valence-band top from r²SCAN to HSE06. It isn't known whether the defect can turn positive, since no starting structure put a second hole into the first one's distortion.", "At a charge of −1, it has 4 O at 1.76 Å, where Ge had 4 O at 1.75 Å. At a charge of 0 the defect has the localised hole. 76% of its orbital is on one O. The O's bond to Al, of 1.76 Å, lengthens by 0.05 Å, and its 2 bonds to Bi, of 2.13 to 2.51 Å, lengthen by between 0.17 and 0.25 Å.", "At a charge of +1 it or the atoms near it can rearrange, but the best such structure that was found didn't come out stable: it has 4 O at 1.70 to 1.80 Å, where Ge had 4 O at 1.75 Å, and lies 0.3 Å off the site.", "At a charge of 0 the defect can capture an electron from the conduction-band bottom, which frees 4.20 eV. The atoms then move, by 4.1 amu^½ Å in mass-weighted distance, and give 1.07 eV to phonons, so the emission peaks at 3.13 eV. Of that relaxation, 0.31 eV is the correction for the cell's size, mostly for the ions' polarisation beyond it. The motion and its forces are only those within the cell. By the forces that set off that motion, the phonons' mean energy is 49 meV, and so the Huang–Rhys factor is 22. That makes the band 0.54 eV wide at half its height in the cold, and 0.63 eV at 300 K. The two states' parabolas cross 2.3 eV up, which is the classical barrier to capture without light. Any error in HSE06's gap passes into these energies. Stiff modes rule the phonons' mean energy, so the Huang–Rhys factor is a lower bound. The electron is taken from its band's edge, though by this method it first traps itself in this crystal, by 0.43 eV, which would lower the zero-phonon line by as much. In our tests in GaN, this method's emission peaks were 0.15 to 0.9 eV too low.", "A state at a charge of +2 isn't counted, since this method can't put a further, loosely held hole on the same footing as the trapped first one.", "By this method a hole also traps itself in the perfect crystal, by 0.36 eV, so no more than the rest of its depth binds it to the defect.", "O₂ is taken as no richer than at 1000 K and 1 bar, and all else is at 0 K. With the Fermi level less than 2.46 eV below the conduction-band bottom its energy is below zero, so it would form until it had pushed the Fermi level back.", "With two or more holes, this defect may have a lower structure than the search found, since two O atoms can then bond, and not every pair was tried. So the values that this is likeliest to change aren't given, and the others are for the structures that were found.", "The remaining notes are on the crystal's structure and ground state.", "The ground state's band edges weren't searched for again with spin–orbit coupling, so its gap with that may be too wide.", "Without spin–orbit coupling, a wide gap in r²SCAN of an oxide of Bi is typically within about 10% of the measured edge of absorption."]}, "run_times": {"this_property": ["Our DFT code, HSE06 single point with band energies (38 atoms, 2×2×2 k-mesh, bands at 2 k-points): 2.6 min on 16 vCPUs (Intel Xeon).", "Our DFT code, r²SCAN single point with band energies, 3 runs (38 atoms, 32 k-points): from 48 s (bands at 4 k-points) to 3.4 min (bands at 12 k-points) on 4 vCPUs (Intel Xeon), summing to 5.6 min.", "Our DFT code, r²SCAN DFPT Γ-point phonons, permittivity and Born charges with their ground state (38 atoms, 3×3×3 k-mesh): 12 min on 16 vCPUs (Intel Xeon).", "pydefect, finite-size charge corrections, 20 runs: 2 to 3 s each on 4 vCPUs, summing to 45 s.", "Our DFT code, r²SCAN single point, 7 runs (76 atoms, 1 k-point): from 38 s (charged cell) to 2.8 min (spin-polarised) on 4 vCPUs (Intel Xeon), summing to 9.9 min.", "Its runs, timed or not, include those on the perfect crystal, and any on an element, but not those behind its hull of competing phases."]}}